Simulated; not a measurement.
{"formula": "Ba2SrIn", "space_group": "P4/mmm", "property": "relaxed structure and formation energy", "method": {"name": "r²SCAN", "program": "dft", "known_error": "On alloys and other crystals with few anions or none in our tests, it missed measured formation enthalpies by 0.05 eV per atom and volumes by 1.5% on average. Its competing phases and elements may have used any of our builds. Put on one zero, their energies agreed within 0.13 meV per atom in nine of ten, but about one magnetic run in fifty ended in another state."}, "notes": ["A learned potential took the relaxation's first steps, and DFT finished it. No distortion of lower symmetry was looked for, except any that an order of spins or orbitals brings, so the crystal may be unstable against one.", "The states at the Fermi level are averaged over about 0.1 eV."], "structure": {"cell": {"a": 4.341, "c": 10.689}, "sites": [["Ba", "2g", 0, 0, 0.3163], ["Sr", "1c", 0.5, 0.5, 0], ["In", "1d", 0.5, 0.5, 0.5]], "relaxed_in": "r²SCAN", "before_relaxation": {"source": "a calculated one from the Alexandria database", "space_group": "P4/mmm", "cell": {"a": 4.324, "c": 10.595}, "sites": [["Ba", "2g", 0, 0, 0.3105], ["Sr", "1c", 0.5, 0.5, 0], ["In", "1d", 0.5, 0.5, 0.5]]}}, "values": {"formation_energy_eV_per_atom": null, "cohesive_energy_eV_per_atom": 2.37, "band_gap_eV": 0.0, "states_at_fermi_level_per_eV_per_atom": 0.68, "unenhanced_sommerfeld_coefficient_mJ_per_K2_per_mol_of_atoms": 1.6, "density_g_per_cm3": 3.93, "volume_Å3_per_atom": 50.36, "magnetic_order": "antiferromagnetic", "kind_of_order_is_decided_in_this_method": true, "net_moment_μB_per_formula_unit": 0.0, "dimensions_of_bonding": 3, "is_polar": false, "nearest_neighbours_Å": {"Ba–In": 3.64, "Sr–Sr": 4.34}, "neighbours": {"Ba": "4 In at 3.64 Å, 5 Ba (1 at 3.93 and 4 at 4.34 Å) and 4 Sr at 4.57 Å", "Sr": "4 Sr at 4.34 Å and 8 Ba at 4.57 Å [cuboctahedron]", "In": "8 Ba at 3.64 Å [cube]"}, "energy_above_hull_meV_per_atom": null}, "notes_on_the_results": {"notes": ["The energy above the hull has no value, since the competing phases weren't searched for spins that no one atom holds, which could lower them too. Nor were the elements, so the formation energy, which such spins could change by much of its size, has no value either.", "The spin density's absolute value adds up to 1.20 μB per formula unit, and the moments within atomic spheres, without their signs, to 0.08. Before it's relaxed, this state lies 8.0 meV per atom below the one without spin. Another pattern of the spins is too close in energy to rank, so the pattern is in doubt, and with it the bands near the Fermi level. DFT often gives a metal weak moments that the real one lacks, so this one's may not be real."]}, "run_times": {"relaxation_and_ground_state": ["The learned potential PET-MAD, first guess at the structure, which DFT may not use (4 atoms): 13 s on 4 vCPUs (AMD EPYC).", "r²SCAN single point, 11 runs: from 4 s (4 atoms, 192 k-points, light settings) to 27 s (8 atoms, 128 k-points, spin-polarised, light settings) on 4 vCPUs (AMD EPYC), summing to 2.4 min.", "r²SCAN relaxation (4 atoms, 196 k-points, spin-polarised, 6 steps): 41 s on 4 vCPUs (AMD EPYC).", "r²SCAN relaxation, 3 runs (4 atoms, 1,024 k-points, 5 steps): from 13 s to 45 s (spin-polarised) on 16 vCPUs (AMD EPYC), summing to 1.7 min.", "r²SCAN single point, 16 runs: from 7 s (4 atoms, 128 k-points, light settings) to 2.5 min (8 atoms, 512 k-points, spin-polarised) on 4 vCPUs (Intel Xeon), summing to 9.4 min.", "r²SCAN single point (4 atoms, 128 k-points, spin-polarised, light settings): 41 s on 4 vCPUs (Intel Xeon).", "r²SCAN relaxation (4 atoms, 1,024 k-points, spin-polarised, 4 steps): 3.3 min on 4 vCPUs (Intel Xeon).", "r²SCAN single point with band energies (4 atoms, 1,024 k-points, bands at 121 k-points, spin-polarised): 3.0 min on 4 vCPUs (Intel Xeon).", "Together these used 1.8 vCPU-hours."]}}